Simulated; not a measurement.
{"molecule": "InF", "what": "The cross section and rate for the ionisation of indium monofluoride by electrons, with its polarisability, in the gas", "formula": "FIn", "about": "Each species is calculated as one molecule in vacuum, in its lowest form found. Molecules are chosen to fill series, and some have never been made.", "series": ["The ions of MF, in the gas", "The ions of InX, in the gas", "The ions of InHₙF, in the gas", "The ions of InMeₙF, in the gas", "The ions of InFₙ, in the gas", "The ions of InFClₙ, in the gas", "The ions of InFBrₙ, in the gas", "The ions of InFIₙ, in the gas", "The ions of InF(NH2)ₙ, in the gas", "The ions of InF(OH)ₙ, in the gas"], "method": {"structure": "The lowest form found of the neutral, a singlet, from starts that the learned potential OrbMol-v2 proposed. It was relaxed in ωB97X-D3(BJ), in PySCF.", "cross_section": "The binary-encounter-Bethe (BEB) model of Kim and Rudd (Phys. Rev. A 50, 3954), a formula with no fitted constant, on the binding and kinetic energies of Hartree–Fock orbitals from PySCF 2.15.1. Those are in def2-TZVP. The level with the largest share (95%) of the orbital that ωB97X-D3(BJ)'s ion lacks is moved to ωB97M-V's vertical ionisation energy, as is any that lies above that, and the others keep Hartree–Fock's energies, which are often too deep. The rates depend strongly on those levels, so they're rougher than the peak. It's the total over all the ions that a collision gives, but leaves out excitation followed by autoionisation. Orbitals of like energies are listed together. Atoms beyond Ne have that basis uncontracted, and SBKJC core potentials, after Huo and Kim (Chem. Phys. Lett. 319, 576). Ionisation from those cores is left out.", "on_G₀W₀'s_levels": "The same sum, on ωB97X-D3(BJ)'s orbitals in that basis, with their binding energies from PySCF's G₀W₀ (density-fitted, by analytic continuation), and with no level moved. Each estimates a band of the photoelectron spectrum, without spin–orbit coupling, though beyond about 20 eV a real band often breaks up into satellites. Levels that DFT puts deeper than 40 eV only keep DFT's energies, and are marked so. A level's make-up is Löwdin's, in the free atoms' orbitals.", "dipole_and_polarisability": "ωB97M-V without its VV10 term, in PySCF, with all electrons in x2c-TZVPPall and diffuse functions. The polarisability is the electronic part alone, from the dipole in small static fields."}, "checks_against_measurements": ["On 13 measured peak cross sections of main-group molecules (etchants, CO2 and halides of Si, Ga, Ge and Sn), BEB on Hartree–Fock's levels is off by a mean of 1.54 Å² (20.6%), and it misses the limits that were set beforehand (20% in values, 50% in their differences, and 85% of those with the right sign). Its mean signed error is -9.8%, and its largest is 3.71 Å². Its differences between related molecules are 38% off, and 10 of the 11 that are clearly not zero have the right sign. On those 13, BEB on G₀W₀'s levels is off by 22.7%, and misses the limits too. On 7 more (alcohols, oxides of nitrogen and C2H2), which are too few to judge, the two are off by 12.5% and 20.6%, or 16.1% and 19.5% with a rough value for SiMe4.", "The rates, and the cross sections away from the peak, aren't checked.", "On 240 measured photoelectron bands up to 20 eV, of 50 small closed-shell molecules with no metal (matched in order), G₀W₀ is off by a mean of 0.24 eV (1.6%) and at most 1.0 eV, which passes the limit of 3% that was set beforehand. On 58 measured first bands of closed shells, many with heavy atoms, G₀W₀ is off by a mean of 0.15 eV (1.3%) and at most 0.5 eV, which passes the limit of 3% that was set beforehand. Radicals' aren't checked.", "On 16 measured polarisabilities (of hydrides, halides, three metallocenes and OsO4), ωB97M-V is off by a mean of 0.31 Å³ (3.6%), which passes the limit of 6% that was set beforehand, as do its trends. It had no case like this one, so this counts as unchecked."], "vertical_ionisation_energy_eV": {"ωB97M-V": 10.06, "PBE0-D3(BJ)": 9.96, "r²SCAN-D4": 9.93, "B2GP-PLYP-D3(BJ)": 10.13, "CCSD(T)": 10.16}, "Hartree–Fock_orbitals_[binding_eV,kinetic_eV,electrons]": [[9.5, 24.5, 2, "moved to the ionisation energy"], [14.6, 80.6, 4], [15.7, 73.7, 2], [27.9, 122.8, 10], [39.5, 104.2, 2], [97.4, 89.5, 6], [144.7, 59.7, 2], [712.3, 1013.4, 2]], "BEB_cross_section_Å²": {"12 eV": 0.298, "15 eV": 0.748, "20 eV": 1.68, "30 eV": 2.93, "50 eV": 4.29, "70 eV": 4.76, "100 eV": 4.88, "200 eV": 4.32, "500 eV": 2.84, "1000 eV": 1.81}, "its_peak": {"eV": 94, "Å²": 4.89}, "BEB_rate_coefficient_for_Maxwellian_electrons_m³_per_s": {"kT = 2 eV": {"value": 1.4e-16, "with_the_methods'_highest_and_lowest_ionisation_energies": [1.3e-16, 1.5e-16]}, "kT = 3 eV": {"value": 1e-15, "with_the_methods'_highest_and_lowest_ionisation_energies": [9.9e-16, 1.1e-15]}, "kT = 5 eV": {"value": 6.2e-15, "with_the_methods'_highest_and_lowest_ionisation_energies": [6.1e-15, 6.5e-15]}, "kT = 10 eV": {"value": 3.1e-14, "with_the_methods'_highest_and_lowest_ionisation_energies": [3.1e-14, 3.2e-14]}}, "on_G₀W₀'s_levels": {"G₀W₀_levels_[binding_eV,kinetic_eV,electrons,make-up]": [[10.0, 37.2, 2, "65% In 5s, 24% F 2p"], [12.5, 81.1, 4, "96% F 2p"], [14.0, 64.1, 2, "68% F 2p, 28% In 5s"], [24.9, 121.5, 10, "99% In 4d"], [33.6, 104.9, 2, "91% F 2s"], [85.1, 89.8, 6, "100% In 4p", "DFT's"], [128.2, 60.5, 2, "100% In 4s", "DFT's"], [670.9, 1012.9, 2, "100% F 1s", "DFT's"]], "BEB_cross_section_Å²": {"12 eV": 0.246, "15 eV": 0.843, "20 eV": 1.87, "30 eV": 3.32, "50 eV": 4.88, "70 eV": 5.43, "100 eV": 5.59, "200 eV": 4.95, "500 eV": 3.24, "1000 eV": 2.06}, "its_peak": {"eV": 98, "Å²": 5.59}, "BEB_rate_coefficient_for_Maxwellian_electrons_m³_per_s": {"kT = 2 eV": 1.4e-16, "kT = 3 eV": 1.1e-15, "kT = 5 eV": 6.8e-15, "kT = 10 eV": 3.5e-14}, "agreement": "Its first level, at 10.00 eV, is 1% below ωB97M-V's vertical ionisation energy. Its peak is 14% above that on Hartree–Fock's levels, and its rate at kT = 3 eV is 5% above theirs."}, "in_ωB97M-V": {"dipole_moment_D": 3.27, "mean_polarisability_Å³": 6.19}, "atoms_in_ωB97X-D3(BJ)_Å": "In 0.000 0.000 0.000; F -0.274 -1.755 0.910", "run_times": ["ωB97X-D3(BJ) relaxations of a neutral species, with its vibrations, and its single points in four functionals and with spin–orbit coupling, and its ions at that structure, its Hartree–Fock orbitals and its dipole in small fields, in PySCF (2 atoms): 76 s on 4 vCPUs (AMD EPYC).", "ωB97X-D3(BJ) single points of a neutral and its cation, with the neutral's Hartree–Fock orbitals and G0W0 levels, in PySCF (2 atoms): 8 s on 4 vCPUs (AMD EPYC)."]}